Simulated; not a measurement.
{"formula": "YAg2ScO4", "space_group": "P-3m1", "property": "Seebeck coefficient against doping and temperature", "of": {"carriers": "holes"}, "method": {"name": "Boltzmann equation at a constant relaxation time, on HSE06's bands with spin–orbit coupling, as our own script fitted them to its levels and r²SCAN's", "program": "The DFT code and BoltzTraP2 26.3.1", "known_error": "In our only tests with gaps over 1 eV in r²SCAN, on three oxides and TiCoSb, whose gaps reach 2.2 eV, it fell short of all 14 measured coefficients, typically by a third. Our checks add no k-points between the lines that a note describes, so a value can occasionally be off by several times what they show, above all where many bands cross near an edge, as in a supercell."}, "notes": ["Each mass is that of one parabolic band with as many holes and the same conductivity or Seebeck coefficient.", "The values without an axis are for grains of all orientations side by side.", "While one sign of carrier conducts, the coefficient depends on how the relaxation time changes with energy, and not on its length. The second set of values has scattering in proportion to the density of states, which in doped crystals missed measurements by more, nearly always falling short, and sometimes had the wrong sign.", "Doping only moves the Fermi level in the static crystal's bands, which is crude at 10²¹ per cm³. Phonon drag and polarons are left out, and whether the crystal can be so doped or so heated isn't calculated.", "The remaining notes are on the crystal's structure and ground state.", "r²SCAN puts Cu's and Ag's filled d levels too high, so such a compound's gap is typically 0.8 to 1.5 eV too narrow, and can close."], "caution": "Some of these results are doubtful; see the notes after them.", "values": {"net_doping_per_cm3": [1e+18, 1e+19, 1e+20, 1e+21], "seebeck_coefficient_microvolt_per_K": {"300 K": [771, 573, 375, 183], "600 K": [834, 636, 437, 240], "900 K": [862, 664, 465, 266]}, "seebeck_coefficient_with_scattering_by_density_of_states_microvolt_per_K": {"300 K": [752, 554, 359, 186], "600 K": [856, 657, 460, 266], "900 K": [898, 699, 501, 303]}, "seebeck_coefficient_by_axis_microvolt_per_K": {"a": {"300 K": [773, 575, 377, 185], "600 K": [836, 638, 439, 242], "900 K": [864, 666, 468, 268]}, "c": {"300 K": [758, 559, 361, null], "600 K": [null, null, null, null], "900 K": [null, null, null, null]}}, "conductivity_over_relaxation_time_1e18_per_ohm_m_s": {"300 K": [0.013, 0.13, 1.3, 12], "600 K": [0.011, 0.11, 1.1, 11], "900 K": [0.011, 0.11, 1.1, 11]}, "conductivity_over_relaxation_time_by_axis_1e18_per_ohm_m_s": {"a": {"300 K": [0.016, 0.16, 1.6, 15], "600 K": [0.015, 0.15, 1.5, 15], "900 K": [0.015, 0.15, 1.5, 15]}, "c": {"300 K": [0.0055, 0.054, 0.54, 4.8], "600 K": [null, null, null, null], "900 K": [null, null, null, null]}}, "fermi_level_below_the_valence_band_top_eV": {"300 K": [-0.17, -0.11, -0.05, 0.02], "600 K": [-0.39, -0.27, -0.15, -0.02], "900 K": [-0.62, -0.44, -0.26, -0.08]}, "conductivity_mass_in_electron_masses": {"300 K": [2.2, 2.2, 2.2, 2.4], "600 K": [2.5, 2.5, 2.5, 2.5], "900 K": [2.5, 2.5, 2.5, 2.5]}, "seebeck_mass_in_electron_masses": {"300 K": [8.6, 8.6, 8.6, 8.3], "600 K": [7.0, 7.0, 7.0, 6.7], "900 K": [5.8, 5.8, 5.8, 5.6]}, "highest_power_factor_over_relaxation_time_1e10_W_per_m_K2_s": {"300 K": 40, "600 K": 65, "900 K": 79}, "doping_at_that_power_factor_per_cm3": {"300 K": 1e+21, "600 K": 1e+21, "900 K": 1e+21}, "seebeck_coefficient_at_that_power_factor_microvolt_per_K": {"300 K": 183, "600 K": 240, "900 K": 266}, "gap_of_these_bands_eV": 3.67}, "structure": {"cell": {"a": 3.357, "c": 12.421}, "sites": [["Ag", "2d", "1/3", "2/3", 0.2561], ["Y", "1a", 0, 0, 0], ["Sc", "1b", 0, 0, 0.5], ["O", "2d", "1/3", "2/3", 0.0898], ["O", "2d", "1/3", "2/3", 0.4225]], "relaxed_in": "r²SCAN", "starting_structure": "a calculated one from the Open Quantum Materials Database"}, "ground_state": {"method": "r²SCAN", "program": "dft", "energy_above_hull_meV_per_atom": 41, "magnetic_order": "none"}, "notes_on_the_results": {"notes": ["The bands are r²SCAN's, corrected by a fit to HSE06's own levels at 50 k-points. Near the edges the fit misses a point that is left out of it by about 2 meV, on average.", "The bands have a gap of 3.67 eV, against a gap of 2.70 eV in r²SCAN with spin–orbit coupling.", "The sums count the calculated bands' states within 1.2 eV of the band edges, with BoltzTraP2's limit on the Fermi function's argument (fd._FD_XMAX) set to 60. For the second set, our script finds the mean squared velocity at each energy in bins of 0.005 meV, on up to eight randomly shifted k-meshes.", "BoltzTraP2 interpolated the bands from 461 k-points that symmetry leaves distinct, and misses further points near the edges by about 1 meV. The crystal's lattice planes lie up to 12.4 Å apart, so each k-point near a band edge was put on a line of 12 across the zone, at right angles to those planes. As a check, the sums were repeated with lines of half as many, and with a Fourier series that is smoother from one line to the next, each time with other random shifts. That changes the given tables of Seebeck coefficients and conductivities by 3% or less, with a coefficient's size taken as at least 86 μV/K and at most 500. Any that it changes by over 5%, or doesn't give, is null, as is an axis's coefficient wherever its conductivity is. So is any mass or power factor that rests on one, or itself changes by over 10%, or whose best doping isn't settled.", "The highest power factor is sought among the dopings of 10¹⁷ to 10²¹ per cm³ that give the coefficient the carriers' own sign, and leave the Fermi level within 0.5 eV of the gap. At 300, 600 and 900 K it is still rising at one of those limits."]}, "run_times": {"this_property": ["r²SCAN+SOC single point with band energies, 3 runs (8 atoms, 98 k-points): from 8 s (bands at 26 k-points) to 28 s (bands at 154 k-points) on 16 vCPUs (Intel Xeon), summing to 47 s.", "r²SCAN+SOC single point with band energies, 2 runs (8 atoms, 98 k-points): 13 s (bands at 7 k-points) and 20 s (bands at 8 k-points) on 4 vCPUs (Intel Xeon).", "Gaussian-process model of a hybrid's correction to the bands, 3 runs: 1 to 2 s each on 4 vCPUs (AMD EPYC), summing to 4 s.", "HSE06+SOC single point with band energies, 2 runs (8 atoms, 36 k-points, light settings): 48 s (bands at 24 k-points) and 80 s (bands at 19 k-points) on 16 vCPUs.", "r²SCAN+SOC single point with band energies, 2 runs (8 atoms, 98 k-points): 35 s (bands at 139 k-points) and 44 s (bands at 138 k-points) on 16 vCPUs (Intel Xeon).", "BoltzTraP2, band interpolation and Boltzmann transport, 3 runs (8 atoms, 6 bands): from 18 s (281 irreducible k-points) to 20 s (461 irreducible k-points) on 4 vCPUs (Intel Xeon), summing to 57 s.", "Together these used 74 vCPU-minutes."]}}